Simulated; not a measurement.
{"formula": "KLiSO4", "space_group": "P6_3", "property": "elastic stiffness", "method": {"name": "r²SCAN, from the stresses under strains of about 1% with the atoms relaxed, at 0 K", "program": "dft", "known_error": "In our tests of r²SCAN on semiconductors and insulators without moments, the bulk modulus was typically 6% from the measured one (167 crystals), and the shear modulus 4%, mostly too high (57)."}, "notes": ["The constants are the independent ones, in Voigt's notation, with x along a and y in the plane of a and b.", "The first three moduli are a polycrystal's, as Hill's means of Reuss's and Voigt's bounds, and they give the sound speeds and the Debye temperature. The hydrostatic bulk modulus is a single crystal's, in the limit of zero pressure. The minimum conductivity is Cahill's estimate of what vibrations alone would carry in the same solid fully disordered, at high temperature, and isn't the crystal's.", "An elastically stable crystal can still have unstable vibrations.", "The remaining notes are on the crystal's structure and ground state.", "The gap in r²SCAN is typically 20 to 30% too narrow, by our tests."], "values": {"bulk_modulus_GPa": 39.7, "shear_modulus_GPa": 20.2, "young_modulus_GPa": 51.7, "poisson_ratio": 0.28, "elastically_stable": true, "elastic_constants_GPa": {"C11": 59.7, "C12": 28.9, "C13": 24.4, "C33": 85.2, "C44": 22.9}, "density_g_per_cm3": 2.4, "hydrostatic_bulk_modulus_GPa": 39.4, "bulk_modulus_bounds_GPa": [39.4, 40.0], "shear_modulus_bounds_GPa": [19.6, 20.7], "universal_anisotropy_index": 0.29, "bulk_over_shear_modulus": 1.97, "young_moduli_along_x_y_z_GPa": [43.6, 43.6, 71.8], "linear_compressibilities_along_x_y_z_per_TPa": [9.56, 9.56, 6.26], "longitudinal_sound_speed_km_per_s": 5.27, "transverse_sound_speed_km_per_s": 2.9, "mean_sound_speed_km_per_s": 3.23, "debye_temperature_K": 399, "minimum_lattice_thermal_conductivity_W_per_m_K": 1.1}, "measured": ["The measured elastic constants are C₁₁ = 57.2 GPa, C₁₂ = 28.7 GPa, C₁₃ = 22.4 GPa, C₃₃ = 67.3 GPa and C₄₄ = 21.5 GPa, at room temperature, by ultrasonic measurement, on a single crystal (quoted by Yousefpour and Bhattacharya, arXiv:2612.09144, 2026).", "Crystals usually soften as they warm, so a modulus that is measured at room temperature tends to lie below the true one at 0 K.", "Measured: C11 57 GPa (295 K, ultrasonic pulse echo).", "Measured: C11 57.24 GPa (ultrasonic pulse echo overlap).", "Measured: C12 29.2 GPa (295 K, ultrasonic pulse echo).", "Measured: C13 22.37 GPa (ultrasonic pulse echo overlap).", "Measured: C33 67 GPa (295 K, ultrasonic pulse echo).", "Measured: C44 21.51 GPa (ultrasonic pulse echo overlap).", "Measured: density 2.393 g/cm³ (293 K).", "Measured: density 2.393 g/cm³."], "structure": {"cell": {"a": 5.11, "c": 8.71}, "sites": [["K", "2a", 0, 0, 0], ["Li", "2b", "1/3", "2/3", 0.1871], ["S", "2b", "1/3", "2/3", 0.7983], ["O", "2b", "1/3", "2/3", 0.9683], ["O", "6c", 0.0574, 0.3946, 0.7432]], "relaxed_in": "r²SCAN", "starting_structure": "a measured one from the Crystallography Open Database"}, "ground_state": {"method": "r²SCAN", "program": "dft", "energy_above_hull_meV_per_atom": 0, "magnetic_order": "none"}, "run_times": {"this_property": ["r²SCAN relaxation in a fixed cell for the elastic constants, 5 runs (14 atoms, 144 k-points): from 6 s (2 steps) to 48 s (6 steps) on 16 vCPUs, summing to 1.9 min."]}}